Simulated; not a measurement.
{"formula": "Ca3Ni2Cu2Sb4", "space_group": "P-3m1", "property": "band gap", "method": {"name": "HSE06, without phonons or spin–orbit coupling, but for the values that name the coupling", "program": "dft", "known_error": "In our tests HSE06 closed several narrow gaps, of up to 0.3 eV, and an optical one of 0.75 eV. A zero can also be false where the real crystal has a lower symmetry."}, "structure": {"cell": {"a": 4.33, "c": 15.435}, "sites": [["Ca", "1a", 0, 0, 0], ["Ca", "2c", 0, 0, 0.2748], ["Ni", "2d", "1/3", "2/3", 0.4348], ["Cu", "2d", "1/3", "2/3", 0.8566], ["Sb", "2d", "1/3", "2/3", 0.1356], ["Sb", "2d", "1/3", "2/3", 0.5949]], "relaxed_in": "r²SCAN", "starting_structure": "a calculated one from the Alexandria database"}, "values": {"band_gap_eV": 0.0, "band_gap_with_spin_orbit_eV": 0.0}, "ground_state": {"method": "r²SCAN", "program": "dft", "energy_above_hull_meV_per_atom": 68, "band_gap_eV": 0.0, "band_gap_with_spin_orbit_eV": 0.0, "magnetic_order": "none"}, "notes_on_the_results": {"notes": ["When HSE06 is made self-consistent with spin–orbit coupling, there is still no gap."]}, "run_times": {"this_property": ["HSE06 single point with band energies (11 atoms, 98 k-points, bands at 5 k-points): 39 s on 16 vCPUs (AMD EPYC).", "r²SCAN+SOC single point with band energies (11 atoms, 144 k-points, with a search for the band edges over many further k-points): 54 s on 16 vCPUs (Intel Xeon).", "HSE06+SOC single point with band energies (11 atoms, 98 k-points, bands at 1 k-point): 7.0 min on 32 vCPUs (Intel Xeon).", "Together these used 4.2 vCPU-hours."]}}